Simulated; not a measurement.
{"formula": "Ca3In3Ga", "space_group": "C2/m", "property": "electric field gradients and quadrupole couplings", "method": {"name": "r²SCAN", "program": "dft", "known_error": "In our tests on 74 crystals, 83 quadrupole couplings of various elements lay typically 10% from the measured ones, and within 25% four times in five, though small ones can be far off."}, "notes": ["The gradients are for atoms at rest. Vzz is the tensor's principal value of largest size. A coupling is the size of eQVzz/h, for the isotope's tabulated quadrupole moment Q (Stone, IAEA, INDC(NDS)-0833, 2021). A site's number counts its element's sites in the structure's order.", "Spin–orbit coupling is left out, which can move the gradients at and beside In. In our tests it moved some heavy elements' by next to nothing, and Bi's in Bi₂Se₃ by over half."], "caution": "Some of these results are doubtful; see the notes after them.", "values": {"sites": {"Ca1": {"Vzz_1e21_V_per_m2": 0.96, "asymmetry": 0.08, "isotope": "43Ca", "quadrupole_coupling_size_MHz": 0.947, "highest_NQR_line_MHz": 0.203}, "Ca2": {"Vzz_1e21_V_per_m2": -1.25, "asymmetry": 0.83, "isotope": "43Ca", "quadrupole_coupling_size_MHz": 1.23, "highest_NQR_line_MHz": 0.245}, "Ca3": {"Vzz_1e21_V_per_m2": -0.92, "asymmetry": 0.45, "isotope": "43Ca", "quadrupole_coupling_size_MHz": 0.906, "highest_NQR_line_MHz": 0.19}, "In1": {"Vzz_1e21_V_per_m2": 9.75, "asymmetry": 0.35, "isotope": "115In", "quadrupole_coupling_size_MHz": 182, "highest_NQR_line_MHz": 30.0}, "In2": {"Vzz_1e21_V_per_m2": 9.49, "asymmetry": 0.55, "isotope": "115In", "quadrupole_coupling_size_MHz": 177, "highest_NQR_line_MHz": 28.8}, "In3": {"Vzz_1e21_V_per_m2": -6.35, "asymmetry": 0.44, "isotope": "115In", "quadrupole_coupling_size_MHz": 118, "highest_NQR_line_MHz": 19.4}, "Ga": {"Vzz_1e21_V_per_m2": -1.83, "asymmetry": 0.8, "Vzz_axis": "along b", "isotope": "69Ga", "quadrupole_coupling_size_MHz": 7.57, "highest_NQR_line_MHz": 4.17}}}, "structure": {"cell": {"a": 11.563, "b": 4.45, "c": 16.067, "beta": 108.43}, "sites": [["Ca", "4i", 0.0222, 0, 0.3824], ["Ca", "4i", 0.1082, 0, 0.9221], ["Ca", "4i", 0.2412, 0, 0.2352], ["In", "4i", 0.3512, 0, 0.4648], ["In", "4i", 0.388, 0, 0.9222], ["In", "4i", 0.4753, 0, 0.7668], ["Ga", "4i", 0.2714, 0, 0.6181]], "relaxed_in": "r²SCAN", "starting_structure": "a calculated one from the Alexandria database"}, "ground_state": {"method": "r²SCAN", "program": "dft", "energy_above_hull_meV_per_atom": 43, "magnetic_order": "none"}, "notes_on_the_results": {"notes": ["By Löwdin's projections, Ga's p orbital along the axis of Vzz holds 0.83 electrons, and the two across it 0.81 each on average. These counts move charge from anions to cations, so they compare only between sites with like neighbours, and to about 0.03 electron. In our tests an imbalance of under 0.2 electron followed the gradient poorly.", "At Ca1, Ca2, Ca3, In1, In2 and In3, a coarser mesh of k-points may change the gradient by up to a quarter, or by 0.04 × 10²¹ V/m² where it is small.", "Where the asymmetry is near 1, Vzz's sign and axis say little."]}, "run_times": {"this_property": ["r²SCAN single point with electric field gradients, 2 runs (14 atoms): 17 s (225 k-points) and 29 s (540 k-points) on 16 vCPUs (AMD EPYC).", "r²SCAN single point (14 atoms, 225 k-points): 22 s on 16 vCPUs (AMD EPYC).", "Together these used 18 vCPU-minutes."]}}